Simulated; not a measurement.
{"formula": "Cu2CdGeSe4", "space_group": "Pc", "property": "orbital make-up of the electronic states", "method": {"name": "r²SCAN, with Löwdin's projections of the states", "program": "our DFT code", "known_error": "In our tests on 61 crystals, our DFT code and VASP agreed within 0.05 eV on a centre and 1 point on a share nine times in ten, but another choice of orbitals often changes a share by 10 to 60% of itself, and typically moves a centre by 0.1 eV, or by 0.3 for an early metal's d and 0.7 for a metal's p."}, "notes": ["Our DFT code projects the states on free atoms' orbitals, made orthogonal by Löwdin's method, and our own script averages over energy, so counts and shares are approximate.", "A shell's centre is the mean energy of the middle 80% of its filled states, over all its element's atoms, and its marks are the means around their 10% and 90% points. Its count includes its share of the bonds, so a formally empty shell has one too.", "In our tests against measurement (in arXiv:1505.05245 and arXiv:2007.11150), r²SCAN put the d states of Zn and Cd 1.6 to 3.2 eV too high.", "Energies are from the valence-band top, and states are counted down to −12 eV, or −17 for Cd 4d, Ge 4s, Ge 4p and Se 4p. A shell may have gaps between its marks, so its centre is a mean and needn't be a level. Weight in a distant band can pull a mark far out, and the centre too.", "The shares of the highest filled and the lowest empty state are means over any states that are degenerate with them. Those within 0.3 eV can differ, since a flatter band nearby can outweigh that state.", "These states are calculated without spin–orbit coupling, which would split Se 4p.", "The remaining notes are on the crystal's structure and ground state.", "r²SCAN puts Cu's and Ag's filled d levels too high, so such a compound's gap is typically 0.6 to 1.1 eV too narrow, and can close."], "caution": "Some of these results are doubtful; see the notes after them.", "structure": {"cell": {"a": 6.636, "b": 6.988, "c": 10.376, "beta": 129.68}, "sites": [["Cu", "2a", 0, 0.1574, 0], ["Cu", "2a", 0.2585, 0.324, 0.7512], ["Cd", "2a", 0.7529, 0.3286, 0.245], ["Ge", "2a", 0.5, 0.1695, 0.4981], ["Se", "2a", 0.1561, 0.3433, 0.2482], ["Se", "2a", 0.3455, 0.1467, 0.9813], ["Se", "2a", 0.6188, 0.314, 0.7494], ["Se", "2a", 0.8792, 0.1614, 0.5159]], "relaxed_in": "r²SCAN", "starting_structure": "a calculated one from the Materials Project"}, "values": {"filled_shells": {"Cu 3d": {"electrons_per_atom": 9.8, "centre_eV": -1.93, "lower_mark_eV": -3.6, "upper_mark_eV": -0.9}, "Cd 4d": {"electrons_per_atom": 10.0, "centre_eV": -9.01, "lower_mark_eV": -9.3, "upper_mark_eV": -8.7}, "Ge 4s": {"electrons_per_atom": 1.4, "centre_eV": -10.14, "lower_mark_eV": -14.9, "upper_mark_eV": -5.8}, "Ge 4p": {"electrons_per_atom": 2.2, "centre_eV": null, "lower_mark_eV": null, "upper_mark_eV": -2.2}, "Se 4p": {"electrons_per_atom": 4.7, "centre_eV": -3.67, "lower_mark_eV": -6.2, "upper_mark_eV": -0.9}}, "shares_within_0.3_eV_of_the_valence_band_top_percent": {"Se 4p": 52, "Cu 3d": 43, "Ge 4p": 1, "Cd 4d": 1, "the rest": 3}, "shares_within_0.3_eV_of_the_conduction_band_bottom_percent": {"Se 4p": 32, "Ge 4s": 16, "Cu 3d": 7, "Ge 4p": 1, "the rest": 43}, "shares_of_the_highest_filled_state_percent": {"Se 4p": 57, "Cu 3d": 40, "Cd 4d": 1, "the rest": 3}, "shares_of_the_lowest_empty_state_percent": {"Se 4p": 24, "Ge 4s": 17, "Cu 3d": 4, "the rest": 55}}, "ground_state": {"method": "r²SCAN", "program": "our DFT code", "energy_above_hull_meV_per_atom": 15, "magnetic_order": "none"}, "notes_on_the_results": {"notes": ["Part of Ge 4p lies far down, among the s bands, which pull its lower mark down to −13.9 eV, and can pull its centre too, which comes out at −6.27 eV, so neither is given as a value.", "At the conduction-band bottom the band is so light that few k-points lie near it, so the shares within 0.3 eV of it may be off by 10 points.", "The rest of the states lies in shells that aren't named, such as most elements' outer s, or in no orbital, as between the atoms. At the conduction-band bottom it is so large that the named shells are a poor description. Most metals' empty p shells aren't projected on, so their neighbours' counts and shares take in part of that weight.", "The remaining notes are on the crystal's structure and ground state.", "Another structure of this formula, one from the Materials Project in space group I-42m, lies 12 meV per atom below the crystal."]}, "run_times": {"this_property": ["Our DFT code, r²SCAN single point with density of states (16 atoms, 100 k-points, 504-point k-mesh for the density of states): 2.0 min on 16 vCPUs (AMD EPYC)."]}}